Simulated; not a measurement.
{"reaction": "AlMe2F → AlMe2 + F", "what": "Loss of F from fluorodimethylaluminium as a radical, in the gas", "ligands": {"Me": "methyl"}, "about": "Each species is calculated as one uncharged molecule in vacuum, in its lowest form found, whatever its form in a real solid, liquid or vapour. Molecules are chosen to fill series, and some have never been made.", "series": ["Loss of F from MMe2F as a radical, in the gas", "Loss of X from AlMe2X as a radical, in the gas", "Loss of F from AlFZ2 as a radical, in the gas", "Loss of F from AlFₙMe₃₋ₙ as a radical, in the gas"], "method": {"program": "The DFT code, in Gaussian basis sets, with all electrons and scalar relativity (X2C).", "structures": "Shapes, conformers and spins were searched with the learned potential OrbMol-v2. The lowest few of each spin were then relaxed in PBE0-D3(BJ), which also gave the harmonic vibrations. That used x2c-TZVPPall on C and H, and the energies' basis on other atoms.", "energies": "Single points on those structures, each with a search for lower electronic states, in x2c-TZVPPall (quadruple zeta from K on) with added diffuse functions, and with no counterpoise correction. Open shells are unrestricted, and so is a singlet where that lowers it. Each species has the spin that is lowest in ωB97M-V, which is the main method. ωB97M(2) is a double hybrid.", "CCSD(T)": "On restricted Hartree–Fock orbitals, in x2c-TZVPPall, plus MP2's change on going to x2c-QZVPPall with added diffuse functions. Hf to Hg instead have cc-pwCVTZ-PP and cc-pwCVQZ-PP, with core potentials. The valence is correlated, with any shells just under it, and the rest is frozen. It isn't extrapolated to a complete basis.", "thermal_terms": "An ideal gas at 1 bar, of rigid rotors with PBE0-D3(BJ)'s unscaled harmonic vibrations. The entropy of modes under about 100 cm⁻¹ is damped by Grimme's formula. Only one conformer counts, so entropies and free energies of floppy molecules are rough. All the methods share these terms, and the spin–orbit shift.", "charges_and_bond_orders": "Intrinsic charges and spin populations come from the DFT code's own form of intrinsic atomic orbitals, and bond orders are Wiberg–Mayer indices in similar orbitals.", "spin_orbit_coupling": "Only degenerate radicals' first-order lowering is counted, from their PBE0 orbitals, or for a free atom from the DFT code's built-in PBE atom."}, "check_against_measurements": "This reaction counts as unchecked, as the check had too few cases like it. On 36 measured main-group bond enthalpies (nearly all to H, halogens or alkyls, and none of them to Ga or In), ωB97M-V is off by a mean of 10 kJ/mol (3.1%), and passes the marks that were set beforehand.", "check_of_the_search": "Of 139 random reactions that were searched again, with 2.5 times the effort and other random starts, 0 of 263 species and 2 of 32 saddles came out over 4 kJ/mol lower. The largest fall in a barrier was 41 kJ/mol (13%). The reaction enthalpies moved by a mean of 0.1 kJ/mol (0.04%). That leaves out 1 whose repeat hadn't ended.", "products_less_reactants": {"enthalpy_at_298_K_kJ_per_mol": {"ωB97M-V": 675.6, "PBE0-D3(BJ)": 644.7, "r²SCAN-D4": 657.4, "ωB97M(2)": 668.8, "CCSD(T)": 672.9}, "agreement": "The 5 values agree on its sign. They span 31 kJ/mol, or 5% of ωB97M-V's.", "its_parts_kJ_per_mol": {"ωB97M-V electronic energy": 683.4, "spin–orbit shift": -1.7, "PBE0-D3(BJ) zero-point energy": -9.5, "heating to 298 K": 3.4}, "PBE0-D3(BJ)_entropy_at_298_K_J_per_mol_K": 125, "ωB97M-V_Gibbs_energy_at_1_bar_kJ_per_mol": {"298 K": 638, "500 K": 612, "700 K": 586}, "D3(BJ)_dispersion's_part_of_PBE0's_value_kJ_per_mol": 0.4}, "the_broken_bond_in_PBE0-D3(BJ)": {"ligand": "F", "distances_Å": {"Al–F": 1.659}, "bond_order": 0.66, "relaxed_force_constant_N_per_m": 427, "ligand's_intrinsic_charge_e": -0.61, "ligand's_Bader_charge_e": -0.89, "electronic_energy_to_part_the_unrelaxed_fragments_kJ_per_mol": 656, "their_relaxation_afterwards_kJ_per_mol": {"the rest": -4, "the ligand": 0}}, "ceilings_on_the_rate": {"method": "A rough ceiling, as no path was searched: the equilibrium constant, times the rate at which the two products would rejoin if every collision of hard spheres 5 Å across did so, and at most kT/h. A barrier to rejoining, a change of spin or the need to line up makes the real rate lower, perhaps by powers of ten. It's the forward rate alone, in the high-pressure limit, so a small molecule at a reactor's pressure can be far slower, and a surface far faster. The rates aren't checked against measurements, and an error of 10 kJ/mol changes one 8-fold at 300 °C. The methods share their entropies, whose error can be tenfold too, and isn't in the spread.", "200 °C": {"log10_of_the_rate_per_s": {"ωB97M-V": -58.0, "PBE0-D3(BJ)": -54.6, "r²SCAN-D4": -56.0, "ωB97M(2)": -57.3, "CCSD(T)": -57.7}, "spread_across_methods_in_powers_of_ten": 3.4, "in_ωB97M-V": {"set_by": "the products' parting", "ΔH_kJ_per_mol": 676, "log10_of_the_prefactor_of_exp(−ΔH/RT)_per_s": 16.7}}, "300 °C": {"log10_of_the_rate_per_s": {"ωB97M-V": -45.0, "PBE0-D3(BJ)": -42.2, "r²SCAN-D4": -43.3, "ωB97M(2)": -44.4, "CCSD(T)": -44.7}, "spread_across_methods_in_powers_of_ten": 2.8, "in_ωB97M-V": {"set_by": "the products' parting", "ΔH_kJ_per_mol": 677, "log10_of_the_prefactor_of_exp(−ΔH/RT)_per_s": 16.7}}, "400 °C": {"log10_of_the_rate_per_s": {"ωB97M-V": -35.9, "PBE0-D3(BJ)": -33.5, "r²SCAN-D4": -34.4, "ωB97M(2)": -35.3, "CCSD(T)": -35.6}, "spread_across_methods_in_powers_of_ten": 2.4, "in_ωB97M-V": {"set_by": "the products' parting", "ΔH_kJ_per_mol": 677, "log10_of_the_prefactor_of_exp(−ΔH/RT)_per_s": 16.7}}}, "species": [{"species": "AlMe2F", "name": "fluorodimethylaluminium", "formula": "C2H6AlF", "spin": "singlet", "starts_relaxed": {"by the learned potential": 16, "by DFT, until clearly higher": 1}, "in_PBE0-D3(BJ)": {"bonds_to_the_centre": [{"ligand": "Me", "count": 2, "distances_Å": {"Al–C": 1.942}, "bond_order": 0.82, "relaxed_force_constant_N_per_m": 238, "ligand's_intrinsic_charge_e": -0.39}, {"ligand": "F", "count": 1, "distances_Å": {"Al–F": 1.659}, "bond_order": 0.66, "relaxed_force_constant_N_per_m": 427, "ligand's_intrinsic_charge_e": -0.61}], "angles_degrees": {"C–Al–C": [127], "C–Al–F": [116, 117]}, "centre's_charge_e": {"intrinsic": 1.38, "Bader": 2.37}, "dipole_moment_D": 1.95, "highest_filled_level_eV": -7.94, "orbital_gap_eV": 7.37, "zero_point_energy_kJ_per_mol": 192.0, "entropy_at_298_K_J_per_mol_K": 345, "strongest_harmonic_infrared_bands_[cm⁻¹,km/mol]": [[213, 22], [696, 85], [729, 139], [846, 193], [1222, 54]], "atoms_Å": "Al 0.000 0.000 0.000; C -1.895 0.129 -0.402; H -2.464 -0.635 0.134; H -2.076 -0.039 -1.468; H -2.312 1.106 -0.149; C 1.194 1.463 0.452; H 0.687 2.243 1.025; H 1.573 1.937 -0.460; H 2.062 1.124 1.020; F 0.666 -1.518 -0.082"}}, {"species": "AlMe2", "name": "dimethylaluminium", "formula": "C2H6Al", "spin": "doublet", "⟨S²⟩_in_ωB97M-V": 0.751, "starts_relaxed": {"by the learned potential": 16, "by DFT, until clearly higher": 1}, "in_PBE0-D3(BJ)": {"bonds_to_the_centre": [{"ligand": "Me", "count": 2, "distances_Å": {"Al–C": 1.969}, "bond_order": 0.87, "relaxed_force_constant_N_per_m": 207, "ligand's_intrinsic_charge_e": -0.38}], "angles_degrees": {"C–Al–C": [118]}, "centre's_charge_e": {"intrinsic": 0.76, "Bader": 1.49}, "centre's_intrinsic_spin_population": 0.82, "dipole_moment_D": 0.43, "highest_filled_level_eV": -4.98, "orbital_gap_eV": 3.22, "zero_point_energy_kJ_per_mol": 182.5, "entropy_at_298_K_J_per_mol_K": 312, "strongest_harmonic_infrared_bands_[cm⁻¹,km/mol]": [[672, 60], [738, 74], [1185, 15], [3021, 20], [3096, 20]], "atoms_Å": "Al 0.000 0.000 0.000; C 1.318 0.238 1.444; H 0.907 0.658 2.362; H 1.767 -0.732 1.685; H 2.128 0.891 1.100; C 0.656 -0.666 -1.733; H 1.182 -1.616 -1.586; H -0.125 -0.820 -2.479; H 1.383 0.043 -2.143"}}, {"species": "F", "name": "fluorine atom", "formula": "F", "smiles": "[F]", "spin": "doublet", "⟨S²⟩_in_ωB97M-V": 0.752}], "run_times": ["search over shapes, conformers and spins, with the learned potential OrbMol-v2, 2 runs (9 to 10 atoms): 26 to 30 s each on 4 vCPUs (AMD EPYC, Intel Xeon).", "PBE0-D3(BJ) relaxations and vibrations, in the DFT code, 3 runs (1 to 10 atoms): 4 to 30 s each on 4 vCPUs (AMD EPYC).", "single points in four functionals, with PBE0's charges and bond orders, in the DFT code, 3 runs (1 to 10 atoms): 3 to 47 s each on 4 vCPUs (AMD EPYC).", "CCSD(T) in a triple-zeta basis, and MP2 in a quadruple-zeta one, in the DFT code, 2 runs (9 to 10 atoms): 12 to 18 s each on 8 vCPUs (AMD EPYC).", "CCSD(T) in a triple-zeta basis, and MP2 in a quadruple-zeta one, in the DFT code (1 atoms): 4 s on 4 vCPUs (AMD EPYC).", "PBE0-D3(BJ) single points of the two unrelaxed fragments, in the DFT code (9 atoms): 8 s on 4 vCPUs (AMD EPYC)."]}